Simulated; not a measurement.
{"formula": "Ni5ZrO4(BO3)2", "space_group": "Pmc2_1", "property": "orbital make-up of the electronic states", "method": {"name": "r²SCAN+U (U = 2.4 eV on Ni), with Löwdin's projections of the states", "program": "our DFT code", "known_error": "In our tests on eleven compounds of Cr to Ni, VASP's U, which acts on other orbitals than our DFT code's, gave the d states 1 to 9 points more of the valence edge, in one made the lowest empty state another band's, and moved the d states' centre up by up to 0.4 eV and the anion's p down by up to 0.6 in the five where those were compared, while another choice of orbitals often changes a share by 10 to 60% of itself."}, "notes": ["Our DFT code projects the states on free atoms' orbitals, made orthogonal by Löwdin's method, and our own script averages over energy, so counts and shares are approximate.", "A shell's centre is the mean energy of the middle 80% of its filled states, over all its element's atoms, and its marks are the means around their 10% and 90% points. Its count includes its share of the bonds, so a formally empty shell has one too.", "What a shell has below the lowest energy that is counted, as in the 2s bands of N, O and F, is left out, so its count can be short.", "Energies are from the valence-band top, and states are counted down to −12 eV. A shell may have gaps between its marks, so its centre is a mean and needn't be a level. Weight in a distant band can pull a mark far out, and the centre too.", "The U lowers the filled states of the shell that it acts on and raises the empty ones, so these figures depend on its size.", "The shares of the highest filled and the lowest empty state are means over any states that are degenerate with them. Those within 0.3 eV can differ, since a flatter band nearby can outweigh that state.", "The rest of the states lies in shells that aren't named, such as most elements' outer s, or in no orbital, as between the atoms. Most metals' empty p shells aren't projected on, so their neighbours' counts and shares take in part of that weight.", "The remaining notes are on the crystal's structure and ground state.", "In our tests on oxides of divalent Mn or Ni, the gap in r²SCAN with a U was mostly too narrow, by up to 1.8 eV.", "r²SCAN+U can choose the wrong magnetic order, or give one to a crystal that really has none."], "caution": "The crystal's structure or ground state is in some doubt; see the notes after the results.", "values": {"filled_shells": {"Ni 3d": {"electrons_per_atom": 8.2, "centre_eV": -3.55, "lower_mark_eV": -6.2, "upper_mark_eV": -1.6}, "Zr 4d": {"electrons_per_atom": 1.8, "centre_eV": -6.02, "lower_mark_eV": -8.0, "upper_mark_eV": -3.6}, "B 2p": {"electrons_per_atom": 1.0, "centre_eV": -6.53, "lower_mark_eV": -7.9, "upper_mark_eV": -3.7}, "O 2p": {"electrons_per_atom": 5.1, "centre_eV": -4.62, "lower_mark_eV": -7.7, "upper_mark_eV": -1.6}}, "shares_within_0.3_eV_of_the_valence_band_top_percent": {"O 2p": 64, "Ni 3d": 32, "the rest": 3}, "shares_within_0.3_eV_of_the_conduction_band_bottom_percent": {"Zr 4d": 76, "O 2p": 13, "Ni 3d": 7, "the rest": 5}, "shares_of_the_highest_filled_state_percent": {"O 2p": 66, "Ni 3d": 33, "the rest": 1}, "shares_of_the_lowest_empty_state_percent": {"Zr 4d": 70, "O 2p": 14, "Ni 3d": 10, "the rest": 6}, "other_spins_edge_below_the_valence_band_top_eV": 0.57, "other_spins_edge_above_the_conduction_band_bottom_eV": 0.06, "top_and_bottom_have_opposite_spins": false}, "structure": {"cell": {"a": 3.116, "b": 9.248, "c": 12.38}, "sites": [["Ni", "2a", 0, 0.2311, 0], ["Ni", "2a", 0, 0.2346, 0.2767], ["Ni", "2a", 0, 0.2376, 0.5681], ["Ni", "2b", 0.5, 0.0112, 0.1665], ["Ni", "2b", 0.5, 0.237, 0.7774], ["Zr", "2b", 0.5, 0.4878, 0.3987], ["B", "2b", 0.5, 0.0288, 0.4217], ["B", "2b", 0.5, 0.4759, 0.1417], ["O", "2a", 0, 0.1382, 0.7072], ["O", "2a", 0, 0.1419, 0.1376], ["O", "2a", 0, 0.3502, 0.4269], ["O", "2a", 0, 0.3677, 0.8585], ["O", "2b", 0.5, 0.1018, 0.5187], ["O", "2b", 0.5, 0.1039, 0.3252], ["O", "2b", 0.5, 0.1221, 0.9218], ["O", "2b", 0.5, 0.3764, 0.6373], ["O", "2b", 0.5, 0.3966, 0.0463], ["O", "2b", 0.5, 0.4014, 0.2387]], "relaxed_in": "r²SCAN+U (U = 2.4 eV on Ni)", "starting_structure": "a calculated one from the Materials Project"}, "ground_state": {"method": "r²SCAN+U", "program": "our DFT code", "energy_above_hull_meV_per_atom": 51, "magnetic_order": "ferrimagnetic", "kind_of_order_is_decided_in_this_method": false}, "notes_on_the_results": {"notes": ["The remaining notes are on the crystal's structure and ground state.", "The magnetic order is undecided, since the lowest states are too close to rank with confidence."]}, "run_times": {"this_property": ["Our DFT code, r²SCAN+U single point with density of states (36 atoms, 72 k-points, 540-point k-mesh for the density of states, spin-polarised): 5.6 min on 16 vCPUs (AMD EPYC)."]}}